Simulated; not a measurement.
{"material": "Ti₅Te₄ on 3C-SiC(110)", "family": "contacts to silicon carbide", "design": {"semiconductor": "3C-SiC", "face": "(110)", "contact": "Ti5Te4"}, "name": "Ti₅Te₄ on 3C-SiC(110)", "semiconductor": "3C-SiC", "semiconductor_face": "(110)", "contact": "Ti5Te4", "contact_structure": "relaxed from COD 2310397", "contact_space_group": "I4/m", "spin": "none, so any magnetic order is left out", "terminating_element": null, "segregated_element": null, "method": "Periodic cells of alternating semiconductor and contact, each with two interfaces and its own orientation of the contact, which takes the strain. The learned potential PET-MAD chose each cell's endings and arrangement. Our DFT code then relaxed all but the semiconductor's middle in r²SCAN (PAW, 480 eV). A barrier joins r²SCAN's Fermi level to the bulk's HSE06 band edges through the electrostatic potential in that middle, with spin–orbit coupling in the valence edge. It and the interface energy are means of the cell's two interfaces. The interface energy is against the bulk semiconductor and the strained contact, whose strain energy is the learned potential's, at the chemical potentials given, which are in the middle of any range that is left free, and against the pure element for any added atoms. That with no reservoir has each cell at the potentials that favour it least, of those that the two crystals allow. A relaxation has settled once its forces are under 0.12 eV/Å and the next step promises under 0.03 eV, or once they are under 0.35 eV/Å and two steps have gained under 0.03 eV.", "check_against_measurements": {"summary": "This method failed its comparison with measurements on such contacts. Against 8 published barriers of cleanly laid or reacted contacts on bare 6H-SiC, it was 0.39 eV off (root mean square), and 0.18 eV too high on average. Seven more, on oxygen-covered 3C-SiC, were 0.71 eV too low. Over all 15, the difference between two contacts was 0.51 eV off, which is worse than the 0.41 eV of predicting none, and had the right sign in only 12 of 23 pairs that differ by 0.2 eV or more. Most compounds, and interface energies, are unchecked. The calculated gaps are 0.11 to 0.14 eV under the measured ones in Hara's thesis (Kyoto University). So these values are this method's, and aren't known to be a real contact's.", "properties": {}}, "notes": ["with one cell, the barrier is that of the arrangement found, and another search could give a different one", "every interface is clean and at 0 K; the search lets the outer 3 to 4 Å of each crystal mix, which for a reactive metal can take up most or all of the contact, as that may be only 11 Å thick", "the search is short and can miss the lowest arrangement, and the barriers have no image lowering or band bending", "the k-mesh is shifted to leave out the zone's centre, so states at a band's very edge aren't sampled; a negative barrier means that the Fermi level lies in the band, and its size is rough", "VASP supplied the band edges' small steps from the k-mesh to the true extrema, and the spin–orbit shift"], "electron_barrier_eV": 0.52, "hole_barrier_eV": 1.7, "hse06_band_gap_eV": 2.22, "interface_energy_J_per_m2": 1.73, "interface_energy_with_no_reservoir_J_per_m2": 2.4, "values_are": "means over the cells", "cells_without_a_result": 0, "barrier_standard_error_eV": 0.27, "barrier_standard_error_is": "from the 0.27 eV by which such a contact's cells usually scatter", "chemical_potentials_against_the_elements_eV": {"Si": -0.36, "C": -0.36, "Ti": -0.7, "Te": -0.87}, "cells": [{"contact_face": "(110)", "contact_strains_percent": [4.0, -4.9], "area_angstrom2": 53.6, "formula": "C53Si52Te16Ti26", "electron_barrier_eV": 0.52, "hole_barrier_eV": 1.7, "interface_energy_J_per_m2": 1.73, "k_mesh": [4, 4, 1], "largest_force_eV_per_angstrom": 0.046, "relaxation_settled": true, "thickest_mixed_layer_angstrom": 0.0, "contact_atoms": 42, "contact_atoms_over_3.6_angstrom_from_the_semiconductors": 28, "structure_from_the_learned_potential": {"lattice_angstrom": [[6.157, 4.354, 0.0], [-6.157, 4.354, 0.0], [-0.14, 3.017, 36.879]], "species": ["Te", "Te", "Ti", "Ti", "Te", "Te", "Ti", "Ti", "Ti", "Ti", "Ti", "Ti", "C", "C", "Si", "C", "C", "Si", "Si", "Si", "C", "Si", "Si", "C", "Si", "Si", "C", "C", "C", "C", "C", "C", "Si", "Si", "Si", "Si", "Si", "C", "Si", "C", "Si", "C", "Si", "C", "Si", "C", "Si", "C", "Si", "C", "Si", "C", "Si", "C", "Si", "C", "Si", "C", "Si", "C", "Si", "C", "Si", "C", "Si", "C", "Si", "C", "Si", "C", "Si", "C", "Si", "C", "Si", "C", "Si", "C", "Si", "C", "Si", "C", "Si", "C", "Si", "C", "Si", "C", "Si", "C", "Si", "C", "Si", "C", "Si", "C", "Si", "C", "Si", "C", "C", "Si", "C", "Si", "C", "C", "Si", "Si", "Si", "C", "Si", "Si", "Si", "C", "C", "C", "C", "Ti", "Ti", "Ti", "Ti", "Ti", "Ti", "Te", "Te", "Ti", "Ti", "Te", "Te", "Te", "Te", "Ti", "Ti", "Te", "Te", "Ti", "Ti", "Ti", "Ti", "Ti", "Ti", "Te", "Te", "Ti", "Ti", "Te", "Te"], "cartesian_positions_angstrom": [[-0.29, 5.59, -14.245], [2.818, 3.295, -14.208], [-3.012, 4.916, -14.21], [0.001, 2.908, -14.184], [0.426, 0.368, -13.425], [-2.657, 2.271, -13.302], [1.41, 4.704, -12.115], [-1.073, 7.133, -11.967], [-1.541, 4.405, -11.981], [2.554, 2.092, -11.68], [-4.464, 3.289, -11.533], [-0.172, 2.127, -11.194], [1.6, 5.589, -10.134], [-1.599, 5.609, -10.108], [3.124, 4.374, -10.082], [-4.679, 5.365, -10.06], [4.679, 5.381, -9.985], [0.004, 4.533, -10.004], [-3.035, 4.402, -9.884], [-0.042, 8.552, -9.877], [0.0, 3.27, -8.547], [1.535, 2.162, -8.507], [1.568, 6.526, -8.495], [3.049, 3.271, -8.507], [-1.534, 2.157, -8.485], [-1.566, 6.547, -8.482], [-3.052, 3.258, -8.413], [0.005, 7.554, -8.35], [1.546, 5.429, -6.957], [1.535, 1.093, -6.944], [-1.546, 5.436, -6.948], [-1.534, 1.083, -6.931], [0.001, 4.353, -6.952], [3.076, 4.347, -6.942], [-3.079, 4.357, -6.897], [0.002, -0.004, -6.885], [1.538, 6.521, -5.394], [-0.002, 3.268, -5.406], [-1.537, 6.527, -5.39], [-3.084, 3.26, -5.379], [-1.542, 2.176, -5.388], [3.082, 3.264, -5.398], [1.54, 2.181, -5.392], [0.003, 7.612, -5.369], [-3.079, 4.354, -3.848], [1.539, 5.442, -3.848], [0.0, 0.0, -3.848], [-1.539, 5.442, -3.848], [0.0, 4.354, -3.848], [-1.539, 1.088, -3.848], [3.079, 4.354, -3.848], [1.539, 1.088, -3.848], [-1.539, 6.531, -2.309], [-3.079, 3.265, -2.309], [1.539, 2.177, -2.309], [0.0, 7.619, -2.309], [1.539, 6.531, -2.309], [0.0, 3.265, -2.309], [-1.539, 2.177, -2.309], [3.079, 3.265, -2.309], [-6.157, 4.354, -0.77], [-1.539, 5.442, -0.77], [3.079, 4.354, -0.77], [1.539, 1.088, -0.77], [-3.079, 4.354, -0.77], [1.539, 5.442, -0.77], [0.0, 4.354, -0.77], [-1.539, 1.088, -0.77], [1.539, 2.177, 0.77], [0.0, 7.619, 0.77], [-1.539, 2.177, 0.77], [3.079, 3.265, 0.77], [-1.539, 6.531, 0.77], [-3.079, 3.265, 0.77], [1.539, 6.531, 0.77], [0.0, 3.265, 0.77], [3.079, 4.354, 2.309], [1.539, 1.088, 2.309], [0.0, 4.354, 2.309], [-1.539, 1.088, 2.309], [-6.157, 4.354, 2.309], [-1.539, 5.442, 2.309], [-3.079, 4.354, 2.309], [1.539, 5.442, 2.309], [-1.539, 2.177, 3.848], [3.079, 3.265, 3.848], [1.539, 6.531, 3.848], [0.0, 3.265, 3.848], [1.539, 2.177, 3.848], [0.0, 7.619, 3.848], [-1.539, 6.531, 3.848], [-3.079, 3.265, 3.848], [0.008, 4.357, 5.394], [-1.54, 1.086, 5.378], [-3.077, 4.363, 5.376], [1.548, 5.444, 5.408], [3.074, 4.344, 5.395], [-4.624, 5.442, 5.405], [-0.004, 0.0, 5.362], [-1.54, 5.444, 5.415], [-0.008, 7.586, 6.854], [-1.535, 2.184, 6.905], [-3.055, 3.268, 6.897], [1.553, 6.548, 6.95], [3.049, 3.24, 6.946], [0.011, 3.266, 6.945], [-1.55, 6.525, 6.984], [1.528, 2.136, 6.99], [6.116, 4.33, 8.346], [4.607, 5.393, 8.362], [-3.026, 4.39, 8.406], [0.014, 4.414, 8.452], [3.068, 4.357, 8.47], [-4.626, 5.362, 8.544], [1.548, 5.57, 8.552], [-1.526, 5.521, 8.6], [0.082, 3.402, 10.041], [-4.665, 3.384, 10.081], [-1.331, 1.832, 10.194], [-1.429, 7.288, 10.314], [1.754, 2.128, 10.406], [1.574, 4.876, 10.554], [-1.59, 4.543, 10.599], [0.102, 0.443, 12.062], [-3.101, 2.598, 12.143], [0.283, 6.509, 12.723], [3.53, 4.342, 12.835], [-2.449, 6.03, 12.761], [0.781, 3.86, 13.07], [1.042, 7.387, 15.298], [4.21, 5.25, 15.337], [-1.723, 6.888, 15.409], [1.473, 4.702, 15.554], [1.761, 2.063, 16.202], [-1.339, 4.278, 16.165], [6.111, 4.598, 17.322], [2.973, 6.806, 17.302], [3.239, 3.978, 17.767], [0.127, 6.178, 17.774], [-2.718, 5.508, 18.224], [0.354, 3.39, 18.212], [-4.545, 3.709, 19.374], [-1.471, 1.555, 19.323], [-1.144, 7.64, 20.044], [1.97, 5.437, 20.072], [2.257, 2.72, 20.187], [-0.809, 4.939, 20.217]]}, "structure_relaxed_in_r2scan": {"lattice_angstrom": [[6.157, 4.354, 0.0], [-6.157, 4.354, 0.0], [-0.13, 2.942, 36.933]], "species": ["Te", "Te", "Ti", "Ti", "Te", "Te", "Ti", "Ti", "Ti", "Ti", "Ti", "Ti", "C", "C", "Si", "C", "C", "Si", "Si", "Si", "C", "Si", "Si", "C", "Si", "Si", "C", "C", "C", "C", "C", "C", "Si", "Si", "Si", "Si", "Si", "C", "Si", "C", "Si", "C", "Si", "C", "Si", "C", "Si", "C", "Si", "C", "Si", "C", "Si", "C", "Si", "C", "Si", "C", "Si", "C", "Si", "C", "Si", "C", "Si", "C", "Si", "C", "Si", "C", "Si", "C", "Si", "C", "Si", "C", "Si", "C", "Si", "C", "Si", "C", "Si", "C", "Si", "C", "Si", "C", "Si", "C", "Si", "C", "Si", "C", "Si", "C", "Si", "C", "Si", "C", "C", "Si", "C", "Si", "C", "C", "Si", "Si", "Si", "C", "Si", "Si", "Si", "C", "C", "C", "C", "Ti", "Ti", "Ti", "Ti", "Ti", "Ti", "Te", "Te", "Ti", "Ti", "Te", "Te", "Te", "Te", "Ti", "Ti", "Te", "Te", "Ti", "Ti", "Ti", "Ti", "Ti", "Ti", "Te", "Te", "Ti", "Ti", "Te", "Te"], "cartesian_positions_angstrom": [[-0.288, 5.601, -14.251], [2.891, 3.338, -14.229], [-3.008, 4.96, -14.213], [0.109, 2.927, -14.165], [0.441, 0.313, -13.511], [-2.646, 2.315, -13.351], [1.371, 4.682, -12.136], [-1.096, 7.065, -11.985], [-1.54, 4.448, -11.976], [2.398, 2.066, -11.777], [-4.459, 3.348, -11.514], [-0.3, 2.081, -11.391], [1.584, 5.592, -10.153], [-1.569, 5.599, -10.12], [3.096, 4.365, -10.094], [-4.687, 5.363, -10.069], [4.65, 5.386, -9.987], [0.018, 4.482, -10.016], [-3.023, 4.412, -9.883], [-0.064, 8.58, -9.888], [0.004, 3.276, -8.517], [1.527, 2.155, -8.516], [1.558, 6.533, -8.507], [3.047, 3.264, -8.508], [-1.531, 2.158, -8.494], [-1.561, 6.549, -8.486], [-3.053, 3.265, -8.412], [0.002, 7.571, -8.359], [1.546, 5.438, -6.957], [1.536, 1.092, -6.939], [-1.544, 5.44, -6.945], [-1.539, 1.087, -6.928], [0.003, 4.357, -6.946], [3.073, 4.348, -6.95], [-3.078, 4.356, -6.896], [-0.0, -0.0, -6.889], [1.538, 6.525, -5.396], [-0.002, 3.27, -5.399], [-1.539, 6.531, -5.392], [-3.083, 3.261, -5.374], [-1.542, 2.177, -5.39], [3.08, 3.267, -5.397], [1.539, 2.181, -5.395], [0.001, 7.615, -5.368], [-3.079, 4.354, -3.848], [1.539, 5.442, -3.848], [0.0, 0.0, -3.848], [-1.539, 5.442, -3.848], [0.0, 4.354, -3.848], [-1.539, 1.088, -3.848], [3.079, 4.354, -3.848], [1.539, 1.088, -3.848], [-1.539, 6.531, -2.309], [-3.079, 3.265, -2.309], [1.539, 2.177, -2.309], [0.0, 7.619, -2.309], [1.539, 6.531, -2.309], [0.0, 3.265, -2.309], [-1.539, 2.177, -2.309], [3.079, 3.265, -2.309], [-6.157, 4.354, -0.77], [-1.539, 5.442, -0.77], [3.079, 4.354, -0.77], [1.539, 1.088, -0.77], [-3.079, 4.354, -0.77], [1.539, 5.442, -0.77], [0.0, 4.354, -0.77], [-1.539, 1.088, -0.77], [1.539, 2.177, 0.77], [0.0, 7.619, 0.77], [-1.539, 2.177, 0.77], [3.079, 3.265, 0.77], [-1.539, 6.531, 0.77], [-3.079, 3.265, 0.77], [1.539, 6.531, 0.77], [0.0, 3.265, 0.77], [3.079, 4.354, 2.309], [1.539, 1.088, 2.309], [0.0, 4.354, 2.309], [-1.539, 1.088, 2.309], [-6.157, 4.354, 2.309], [-1.539, 5.442, 2.309], [-3.079, 4.354, 2.309], [1.539, 5.442, 2.309], [-1.539, 2.177, 3.848], [3.079, 3.265, 3.848], [1.539, 6.531, 3.848], [0.0, 3.265, 3.848], [1.539, 2.177, 3.848], [0.0, 7.619, 3.848], [-1.539, 6.531, 3.848], [-3.079, 3.265, 3.848], [0.01, 4.356, 5.395], [-1.539, 1.089, 5.38], [-3.076, 4.362, 5.377], [1.548, 5.445, 5.403], [3.074, 4.345, 5.397], [-4.624, 5.442, 5.4], [-0.003, 0.001, 5.362], [-1.538, 5.442, 5.409], [-0.004, 7.59, 6.852], [-1.54, 2.186, 6.914], [-3.052, 3.277, 6.903], [1.56, 6.55, 6.948], [3.052, 3.237, 6.937], [0.011, 3.267, 6.951], [-1.545, 6.53, 6.974], [1.532, 2.132, 6.991], [6.109, 4.336, 8.342], [4.6, 5.397, 8.375], [-3.013, 4.419, 8.407], [0.012, 4.422, 8.444], [3.066, 4.332, 8.479], [-4.624, 5.355, 8.544], [1.567, 5.562, 8.542], [-1.513, 5.536, 8.591], [0.083, 3.39, 10.026], [-4.659, 3.488, 10.066], [-1.233, 1.794, 10.218], [-1.408, 7.285, 10.37], [1.779, 2.151, 10.466], [1.514, 4.898, 10.521], [-1.573, 4.558, 10.59], [0.171, 0.464, 12.112], [-3.092, 2.567, 12.095], [0.27, 6.537, 12.674], [3.64, 4.318, 12.713], [-2.444, 5.994, 12.77], [0.876, 3.887, 13.046], [1.024, 7.304, 15.3], [4.193, 5.145, 15.304], [-1.72, 6.796, 15.406], [1.454, 4.617, 15.575], [1.776, 2.0, 16.257], [-1.319, 4.209, 16.196], [6.06, 4.523, 17.292], [2.991, 6.696, 17.275], [3.282, 3.949, 17.765], [0.154, 6.146, 17.78], [-2.603, 5.534, 18.261], [0.408, 3.422, 18.242], [-4.489, 3.705, 19.326], [-1.417, 1.55, 19.324], [-1.062, 7.659, 20.098], [2.041, 5.471, 20.108], [2.343, 2.761, 20.192], [-0.715, 4.965, 20.248]]}}], "notes_on_the_results": {"notes": ["the search could add or remove atoms at the chemical potentials given, as if from a reservoir, and the interface energy includes what that gained; had the two crystals been their only source, with pure elements left over, the same cells would give 2.40 J/m², or less if those elements reacted in turn"]}, "run_times": ["structure search with the learned potential PET-MAD (147 atoms): 478 s on 16 vCPUs (Intel Xeon).", "r²SCAN relaxation in our DFT code (147 atoms): 236 s on 16 vCPUs (Intel Xeon).", "r²SCAN single point in our DFT code (147 atoms): 473 s on 16 vCPUs (Intel Xeon)."]}